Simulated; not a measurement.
{"material": "amorphous Si₇₇K₂₃ oxide", "family": "silicate glasses and oxynitrides", "design": {"base": "Si", "second": "K", "second_percent": 23, "third": null, "third_percent": 0, "fourth": null, "fourth_percent": 0, "nitrogen": 0}, "nominal_atomic_percent": {"K": 8.66, "O": 62.34, "Si": 29.0}, "method": "One cell of this glass, which learned potentials quenched from the melt and DFT then relaxed. One cell's values scatter about the glass's. Springs kept the hot anions from pairing. So fast a quench leaves more disorder than a real glass has, and the composition may really crystallise or unmix. VASP then calculated the cells in r²SCAN+rVV10 at one k-point, without spin. A cell counts as relaxed if no force is over 0.15 eV/Å. A learned potential proposes how the ions follow a strain or a field, and directions in which it slides are pinned. That can leave one cell's modulus a fifth too high. The moduli are Voigt's averages, an upper bound. Neighbours are counted within 1.32 times the cation's usual distance to its three nearest anions, and their means are over the cations. The mean bond length averages each kind of bond's median. The formation energy is from the elements' crystals and molecules, whose runs had their own cutoff and k-meshes, with no correction. The electrons' responses are plain r²SCAN's. The spectrum is of independent electrons on a finer mesh, with the empty bands raised by HSE06's shift. Tauc's line is fitted where α is 30,000 to 200,000 per cm, and no gap is given where it ends well below the cells' lowest transitions. The index is at 633 nm, from ε∞ in a finite field, with that spectrum's dispersion.", "check_against_measurements": {"summary": "Against measurements on dense films and bulk glasses of oxides and oxynitrides, this method's mean error, and its root-mean-square error in a change, were: density 1% low and 5% (45 cases); Young's modulus 18% low and 21% (29 cases); index 1% high and 3% (34 cases); dielectric constant κ 3% low and 37% (76 cases); Tauc gap 13% low and 23% (31 cases, and 1 with no value). Over amorphous materials of all sorts, they were 1% high and 2% for 50 bond lengths, and 1% high and 13% for 53 coordination numbers. No formation energy or thermal conductivity was compared.", "properties": {"density": {"bar": "met", "least_change_taken_as_resolved": "12%"}, "Young's modulus": {"bar": "missed, with an error in a change of 21% (23% among films), against a bar of 11% and 64% for predicting no change", "least_change_taken_as_resolved": "26%"}, "refractive index": {"bar": "missed, with an error in a change of 4.1% among films, against a bar of 3.5% and 19% for predicting no change", "least_change_taken_as_resolved": "7%"}, "dielectric constant κ": {"bar": "missed, with an error in a change of 37% (45% among films), against a bar of 15% and 90% for predicting no change", "least_change_taken_as_resolved": "57%"}, "Tauc gap": {"bar": "missed, with an error in a change of 23%, against a bar of 9% and 39% for predicting no change", "least_change_taken_as_resolved": "26%"}, "mean bond length": {"bar": "missed, with an error in a change of 2.7% among films, against a bar of 2% and 22% for predicting no change", "least_change_taken_as_resolved": "4%"}, "mean coordination number": {"bar": "missed, with an error in a change of 13% (15% among films), against a bar of 10% and 69% for predicting no change", "least_change_taken_as_resolved": "17%"}}}, "atoms_in_the_cell": {"K": 10, "O": 63, "Si": 29}, "density_g_per_cm3": 2.425, "youngs_modulus_gpa": 49.036, "mean_coordination": 4.846, "mean_bond_length_angstrom": 2.098, "formation_energy_ev_per_atom": -2.874, "static_dielectric_constant": 5.643, "refractive_index": 1.503, "tauc_gap_ev": 6.318, "bulk_modulus_gpa": 39.211, "shear_modulus_gpa": 18.983, "electronic_dielectric_constant": 2.232, "hse06_gap_between_levels_at_gamma_ev": 5.38, "failures": [], "structure_from_the_learned_potential": {"cubic_cell_side_angstrom": 11.554, "positions_angstrom": {"K": [[0.453, 4.142, 5.524], [9.975, 6.429, 2.583], [1.599, 7.599, 0.559], [1.958, 10.336, 9.021], [11.218, 10.736, 0.853], [3.444, 5.636, 7.083], [6.21, 2.945, 6.854], [8.077, 5.536, 10.07], [7.154, 4.305, 3.504], [0.862, 4.082, 9.738]], "O": [[7.531, 1.31, 5.028], [11.346, 8.554, 2.407], [9.765, 9.388, 6.599], [4.73, 9.627, 7.432], [3.516, 6.594, 4.302], [6.653, 5.035, 0.559], [4.824, 8.386, 2.73], [9.536, 5.017, 4.946], [2.245, 8.505, 3.139], [0.232, 10.879, 7.039], [3.895, 9.079, 5.087], [8.024, 1.6, 8.93], [7.738, 9.872, 11.273], [1.681, 3.326, 0.788], [0.463, 8.332, 7.581], [5.901, 8.949, 9.594], [5.29, 1.764, 3.865], [2.449, 1.309, 3.761], [9.785, 1.169, 6.282], [10.942, 6.758, 9.495], [0.177, 0.946, 5.02], [0.376, 9.021, 5.043], [5.496, 11.159, 5.395], [9.142, 8.46, 9.081], [9.317, 11.298, 3.963], [5.207, 9.591, 0.396], [0.948, 5.647, 7.632], [7.906, 5.309, 7.255], [8.785, 0.401, 1.481], [8.733, 9.49, 2.102], [5.667, 5.255, 5.792], [4.015, 4.397, 0.22], [3.477, 2.004, 10.952], [9.387, 7.826, 0.004], [0.161, 5.511, 0.625], [10.157, 6.667, 6.952], [4.867, 5.295, 2.509], [5.622, 2.458, 9.473], [9.828, 1.094, 10.711], [3.572, 1.237, 8.356], [9.279, 10.945, 8.704], [1.076, 10.736, 3.19], [3.374, 3.815, 8.875], [3.003, 11.236, 6.386], [7.351, 9.573, 7.492], [6.837, 11.205, 3.115], [2.151, 5.394, 2.411], [9.703, 2.775, 1.207], [4.66, 6.931, 0.514], [3.817, 2.558, 2.133], [10.864, 1.447, 8.35], [11.479, 9.175, 10.482], [6.992, 7.851, 1.236], [7.454, 1.996, 11.414], [7.812, 6.993, 5.571], [3.345, 3.931, 4.224], [9.58, 2.374, 3.81], [6.128, 0.008, 10.205], [3.737, 2.126, 5.757], [11.512, 3.95, 2.757], [0.073, 1.373, 2.459], [5.977, 7.262, 7.566], [1.343, 1.709, 7.015]], "Si": [[6.241, 0.569, 4.338], [6.017, 8.822, 7.986], [8.259, 8.725, 0.745], [10.342, 8.138, 10.179], [5.391, 8.182, 1.234], [0.976, 4.584, 1.573], [9.158, 1.145, 4.809], [3.942, 2.477, 9.421], [3.714, 2.334, 3.899], [0.983, 0.702, 3.668], [0.766, 9.153, 3.458], [6.214, 10.043, 10.74], [3.486, 5.269, 3.344], [10.603, 2.624, 2.572], [11.388, 9.394, 6.509], [11.428, 0.916, 6.745], [8.917, 1.596, 0.413], [11.466, 6.78, 7.904], [8.9, 9.582, 7.946], [2.913, 1.286, 6.837], [4.277, 10.314, 6.034], [6.682, 6.205, 6.494], [8.384, 10.953, 2.685], [9.534, 0.918, 9.086], [9.009, 5.932, 6.1], [6.78, 1.5, 10.009], [3.293, 3.008, 0.693], [3.642, 8.14, 3.816], [5.163, 5.348, 0.87]]}}, "structure_relaxed_by_dft": {"cubic_cell_side_angstrom": 11.486, "positions_angstrom": {"K": [[0.46, 4.13, 5.452], [9.853, 6.379, 2.517], [1.624, 7.579, 0.492], [1.898, 10.297, 8.955], [11.237, 10.73, 0.817], [3.422, 5.563, 7.018], [6.195, 2.925, 6.832], [7.949, 5.606, 9.966], [7.099, 4.2, 3.437], [0.809, 3.99, 9.645]], "O": [[7.489, 1.322, 5.029], [11.308, 8.449, 2.326], [9.695, 9.312, 6.534], [4.669, 9.576, 7.461], [3.45, 6.561, 4.287], [6.651, 4.99, 0.594], [4.839, 8.314, 2.744], [9.472, 4.988, 4.866], [2.272, 8.538, 3.095], [0.23, 10.816, 6.925], [3.898, 9.006, 5.1], [7.986, 1.618, 8.896], [7.724, 9.862, 11.249], [1.657, 3.319, 0.766], [0.467, 8.281, 7.533], [5.938, 8.841, 9.57], [5.268, 1.75, 3.837], [2.476, 1.212, 3.72], [9.735, 1.227, 6.29], [10.89, 6.713, 9.433], [0.186, 1.083, 5.007], [0.364, 8.866, 4.991], [5.468, 11.109, 5.427], [9.055, 8.381, 9.014], [9.3, 11.232, 4.017], [5.18, 9.548, 0.406], [0.961, 5.586, 7.576], [7.844, 5.262, 7.173], [8.781, 0.404, 1.548], [8.729, 9.414, 2.14], [5.622, 5.202, 5.684], [4.013, 4.357, 0.2], [3.44, 1.959, 10.89], [9.35, 7.782, 0.003], [0.15, 5.513, 0.55], [10.104, 6.613, 6.896], [4.83, 5.253, 2.506], [5.596, 2.484, 9.451], [9.756, 1.037, 10.683], [3.616, 1.216, 8.302], [9.188, 10.868, 8.639], [0.938, 10.676, 3.225], [3.326, 3.785, 8.826], [2.959, 11.169, 6.354], [7.279, 9.498, 7.406], [6.817, 11.106, 3.143], [2.137, 5.407, 2.348], [9.631, 2.789, 1.19], [4.648, 6.885, 0.506], [3.784, 2.537, 2.119], [10.83, 1.408, 8.354], [11.393, 9.162, 10.374], [6.977, 7.808, 1.227], [7.378, 1.933, 11.402], [7.758, 6.973, 5.514], [3.25, 3.896, 4.181], [9.512, 2.387, 3.787], [6.081, 11.482, 10.104], [3.715, 2.122, 5.715], [11.43, 3.987, 2.72], [0.09, 1.413, 2.44], [5.905, 7.192, 7.501], [1.355, 1.716, 7.039]], "Si": [[6.21, 0.559, 4.342], [5.967, 8.744, 7.954], [8.248, 8.69, 0.765], [10.277, 8.089, 10.105], [5.378, 8.134, 1.236], [0.954, 4.601, 1.522], [9.117, 1.173, 4.814], [3.923, 2.459, 9.374], [3.686, 2.306, 3.876], [0.963, 0.72, 3.66], [0.747, 9.07, 3.413], [6.202, 9.984, 10.688], [3.438, 5.243, 3.321], [10.536, 2.651, 2.552], [11.316, 9.318, 6.438], [11.373, 0.941, 6.731], [8.857, 1.568, 0.447], [11.414, 6.725, 7.848], [8.823, 9.506, 7.876], [2.909, 1.285, 6.812], [4.246, 10.251, 6.044], [6.621, 6.159, 6.407], [8.375, 10.869, 2.735], [9.475, 0.893, 9.055], [8.953, 5.9, 6.03], [6.737, 1.493, 9.966], [3.265, 2.987, 0.681], [3.632, 8.103, 3.806], [5.15, 5.306, 0.873]]}}, "run_times": ["melt and quench on the learned potential PET-MAD-S 1.6 (with VASP's single points, to correct its pressure), 6 runs (99 to 102 atoms): 3,376 to 7,270 s each on 4 vCPUs (AMD EPYC, Intel Xeon).", "r²SCAN+rVV10 relaxation in VASP, 6 runs (99 to 102 atoms): 261 to 1,187 s each on 16 vCPUs (AMD EPYC, Intel Xeon).", "r²SCAN response to a field in VASP, 4 runs (99 to 102 atoms): 767 to 3,184 s each on 16 vCPUs (AMD EPYC, Intel Xeon).", "r²SCAN+rVV10 force constants in VASP, 4 runs (99 to 102 atoms): 482 to 927 s each on 16 vCPUs (AMD EPYC, Intel Xeon).", "r²SCAN+rVV10 elastic constants in VASP, 6 runs (99 to 102 atoms): 742 to 1,034 s each on 16 vCPUs (AMD EPYC, Intel Xeon).", "HSE06 levels in VASP, 4 runs (99 to 102 atoms): 135 to 214 s each on 16 vCPUs (AMD EPYC, Intel Xeon).", "r²SCAN optical spectrum in VASP, 4 runs (99 to 102 atoms): 458 to 575 s each on 16 vCPUs (AMD EPYC, Intel Xeon).", "r²SCAN response to a field in VASP (again, by damped steps, as the Born charges had missed their sum rule) (102 atoms): 1,665 s on 16 vCPUs (Intel Xeon)."]}